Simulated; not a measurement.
{"formula": "TlP2IO8", "space_group": "C2/m", "property": "spin–orbit splittings at the band edges", "method": {"name": "r²SCAN with spin–orbit coupling", "program": "dft", "known_error": "In our tests on 11 semiconductors with no atom heavier than tellurium, r²SCAN's split-off energies were typically 5% under the measured ones (in Carrier and Wei, arXiv:cond-mat/0403409), while its gaps are usually too narrow, and its spin splittings have had only one test against measurement (Sakano et al., arXiv:1205.3005)."}, "notes": ["The bands, and so the gap, were made self-consistent with spin–orbit coupling, with no atom moved.", "The crystal has an inversion, which with time reversal keeps every level twofold, so no band's spins are split.", "Coordinates of k are in the reciprocal axes of the conventional cell.", "The remaining notes are on the crystal's structure and ground state.", "The gap in r²SCAN is typically 20 to 30% too narrow, by our tests.", "With spin–orbit coupling a gap in r²SCAN is usually too narrow, so it needn't be nearer the real one than the gap without."], "values": {"r²SCAN_gap_without_the_coupling_eV": 2.85, "r²SCAN_gap_with_the_coupling_eV": 2.59, "valence_top_at": "near k = (0, 0.29, 0)", "conduction_bottom_at": "Γ", "valence_spin_splitting_meV": 0, "valence_spin_splitting_coefficient_α_eV_Å": 0, "conduction_spin_splitting_meV": 0, "conduction_spin_splitting_coefficient_α_eV_Å": 0}, "structure": {"cell": {"a": 8.256, "b": 5.337, "c": 8.535, "beta": 95.27}, "sites": [["Tl", "2a", 0, 0, 0], ["P", "4i", 0.3735, 0, 0.6998], ["I", "2c", 0, 0, 0.5], ["O", "4i", 0.2486, 0, 0.55], ["O", "4i", 0.308, 0, 0.8552], ["O", "8j", 0.0156, 0.2643, 0.3201]], "relaxed_in": "r²SCAN", "starting_structure": "a calculated one from the Alexandria database"}, "ground_state": {"method": "r²SCAN", "program": "dft", "energy_above_hull_meV_per_atom": 102, "magnetic_order": "none"}, "notes_on_the_results": {"notes": ["Without the coupling, neither edge is a threefold level that lies clear of the other bands, so no split-off energy is given."]}, "run_times": {"this_property": ["r²SCAN+SOC single point with band energies (12 atoms, 50 k-points, with a search for the band edges over many further k-points): 13 s on 16 vCPUs (Intel Xeon)."]}}